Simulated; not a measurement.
{"formula": "Te", "space_group": "R-3", "property": "point defect", "of": {"defect": "interstitial Cu"}, "method": {"name": "HSE06 supercell at one k-point, with the atoms held where r²SCAN+rVV10 left them after a search in PBEsol, and corrected for its size", "program": "VASP 6.6.1, with our DFT code for the band gap and the permittivities, and pydefect 0.10.1 for the correction"}, "notes": ["Charges from +3 to −1 were calculated, in a supercell of 48 atoms whose images lie 12.2 Å apart. There, at one mean-value k-point, away from Γ, VASP relaxed 14 defect structures with PBEsol, and then, with r²SCAN+rVV10, the best at each charge that the defect held. A relaxation stops, often at its first step in the second functional, once it is predicted to gain under 4 meV more in the first or 8 meV in the second, and that gain is counted. One that runs out of steps may have up to 50 meV left. The size correction (after Kumagai and Oba) uses a static permittivity of 20 to 68 by axis.", "Where Cu has a partly filled d or f shell, its levels are less sure, since its structures and spins come from semilocal functionals, and a hybrid too can misplace such a shell.", "Only the nearest neighbours are listed, so longer bonds may be left out.", "The remaining notes are on the crystal's structure and ground state.", "Without spin–orbit coupling, a narrow gap in r²SCAN+rVV10 of a compound of Sb, Te, Hg or Tl can be too wide as well as too narrow."], "values": {"host_band_gap_eV": 0.89, "stable_charges": [1, -1], "transition_levels": [{"charges": "+1/-1", "above_valence_band_eV": 0.59, "below_conduction_band_eV": 0.3}]}, "structure": {"cell": {"a": 12.228, "c": 4.813}, "sites": [["Te", "18f", 0.0377, 0.2191, 0.1476]], "relaxed_in": "r²SCAN+rVV10", "starting_structure": "a calculated one from the Alexandria database"}, "ground_state": {"method": "r²SCAN+rVV10", "program": "our DFT code", "energy_above_hull_meV_per_atom": 27, "magnetic_order": "none"}, "notes_on_the_results": {"notes": ["VASP then ran HSE06 on three of the defect's structures and on the perfect cell, with the atoms held. Those are the states that were stable in r²SCAN or might become so, with any other spin that lay lowest in PBEsol but that neither of the two could hold, and the hybrid hasn't tested any other charge. The valence-band top is the perfect cell's highest level, moved by r²SCAN's step from its k-point to the true top, and the gap of 0.9 eV is HSE06's by our DFT code. These values leave out spin–orbit coupling, which narrows the ground state's gap by 0.02 eV.", "As the Fermi level rises through the gap, the defect's charge goes from +1 to −1. (+1/−1) lies 0.59 eV above the valence-band top and 0.30 eV below the conduction-band bottom. It takes more than one electron at once (negative U), and there the charge 0 lies 0.13 eV higher.", "Counting from the valence-band top, the study from r²SCAN+rVV10's energies, in the same gap, has (+1/−1) at 0.50 eV.", "At a charge of +1, it has 5 Te at 2.53 to 2.89 Å. At a charge of −1, it has 5 Te at 2.51 to 2.80 Å, and one Te atom has moved 1.2 Å away from it.", "The remaining notes are on the crystal's structure and ground state.", "The crystal lies 27 meV per atom above another structure of this formula, a measured one (COD 9008580) in space group P3_221, whose strongest bonds, judged by their lengths, form chains."], "on_the_method": {"known_error": "This sort of defect wasn't checked systematically, but donors' levels deeper than 0.1 eV were 0.3 eV from measured ones on average, and anion vacancies' 0.5 eV."}}, "run_times": {"this_property": ["Our DFT code, r²SCAN single point, 2 runs (6 atoms): 6 s (54 k-points) and 9 s (200 k-points) on 4 vCPUs (AMD EPYC).", "Our DFT code, r²SCAN single point with band energies, 6 runs (6 atoms, 112 k-points): from 7 s (bands at 23 k-points) to 18 s (bands at 135 k-points) on 4 vCPUs (AMD EPYC), summing to 63 s.", "Our DFT code, HSE06 single point with band energies (6 atoms, 112 k-points, bands at 12 k-points): 2.9 min on 16 vCPUs (AMD EPYC).", "Our DFT code, r²SCAN single point with band energies (6 atoms, 112 k-points, bands at 4 k-points): 7 s on 4 vCPUs (AMD EPYC).", "Our DFT code, r²SCAN DFPT Γ-point phonons, permittivity and Born charges with their ground state (6 atoms, 200 k-points, 2,048-point k-mesh for the density and further k-points of its own for the field's response): 2.1 min on 16 vCPUs (AMD EPYC).", "pydefect, finite-size charge corrections, 19 runs: 2 to 4 s each on 4 vCPUs (Intel Xeon), summing to 41 s.", "Its runs, timed or not, include those on the perfect crystal, and the semilocal search for the defect's structures."]}}